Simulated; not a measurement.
{"formula": "Rb2NaScF6", "space_group": "Fm-3m", "property": "refractive index and optical absorption", "method": {"name": "r²SCAN by independent particles, moved to HSE06's gap, without excitons, local fields, phonons or spin–orbit coupling", "program": "dft", "known_error": "In our tests on 54 crystals with direct gaps over 1.2 eV, it missed the refractive index measured below the gap by 3% on average, while Abbe numbers were about a quarter too high, and absorption near the edge was often only half the measured."}, "notes": ["The onsets rest on HSE06's gap, which is too narrow in such halides, and leave out excitons, which lower a real edge and so take back part of that error. In our tests on five, that gap lay from 1.5 eV under the measured edge of absorption to 0.3 above it.", "The remaining notes are on the crystal's structure and ground state.", "The gap of a halide in r²SCAN is typically 25 to 35% too narrow, by our tests."], "values": {"refractive_index_at_long_wavelengths": 1.45, "electronic_permittivity": 2.11, "refractive_index_at_589_nm": 1.46, "abbe_number": 95, "onset_of_direct_absorption_at_1_per_μm_eV": 9.46, "onset_above_band_gap_eV": 0.08, "onset_of_direct_absorption_at_10_per_μm_eV": 9.6, "direct_absorption_at_589_nm_per_μm": 0, "efficiency_of_an_ideal_solar_cell_0.5_μm_thick_by_direct_absorption_percent": 0.0}, "structure": {"cell": {"a": 8.571}, "sites": [["Rb", "8c", 0.25, 0.25, 0.25], ["Na", "4a", 0, 0, 0], ["Sc", "4b", 0.5, 0.5, 0.5], ["F", "24e", 0.2647, 0, 0]], "relaxed_in": "r²SCAN", "starting_structure": "a calculated one from the Materials Project"}, "ground_state": {"method": "r²SCAN", "program": "dft", "energy_above_hull_meV_per_atom": 0, "magnetic_order": "none"}, "notes_on_the_results": {"notes": ["Every transition is moved up by 1.56 eV, which makes the least direct gap 9.38 eV, as in HSE06. That is also its band gap.", "The transition across r²SCAN's least direct gap, at Γ, is forbidden or nearly so: its Kane energy 2|p|²/m is under 0.01 eV. The first transition at that point whose mean Kane energy is 1 eV or more lies 0.19 eV higher.", "Up to 16 eV, the mean ε₂, smoothed by 0.1 eV, has peaks of 3.2 at 10.0 eV, 2.6 at 12.1 eV, 2.6 at 12.8 eV and 1.0 at 15.4 eV."]}, "run_times": {"this_property": ["HSE06 single point with band energies (10 atoms, 3×3×3 k-mesh, bands at 3 k-points): 9 s on 16 vCPUs (AMD EPYC).", "r²SCAN single point with independent-particle optics (10 atoms, 5×5×5 k-mesh, 86 bands, k·p interpolation between the k-points): 38 s on 4 vCPUs (Intel Xeon).", "r²SCAN single point with independent-particle optics (10 atoms, 5×5×5 k-mesh, 1 k-point for the optics, 32 empty bands): 10 s on 4 vCPUs (Intel Xeon).", "Together these used 5.6 vCPU-minutes."]}}